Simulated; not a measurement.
{"formula": "NaCoIO6", "space_group": "P312", "property": "magnetic ground state among collinear orders", "method": {"name": "r²SCAN", "program": "dft", "known_error": "On insulators without a U in our tests, it told rightly whether a magnet has a net moment or is an antiferromagnet in 124 of 135, missed measured ordered moments by 0.4 μB on average, and gave an order to 9 of 22 that really have none. Its competing phases and elements may have used any of our builds. Put on one zero, their energies agreed within 0.13 meV per atom in nine of ten, but about one magnetic run in fifty ended in another state."}, "notes": ["The moments are spins alone, and a site's is that within a sphere whose radius is about 0.4 of its atom's shortest bond.", "The values with spin–orbit coupling rest on a further run, with no atom moved and the spins started along c. All the others leave it out."], "caution": "Some of these results are doubtful; see the notes after them.", "structure": {"cell": {"a": 4.952, "c": 5.182}, "sites": [["Na", "1a", 0, 0, 0], ["Co", "1d", "1/3", "2/3", 0.5], ["I", "1f", "2/3", "1/3", 0.5], ["O", "6l", 0.0039, 0.3769, 0.7031]], "relaxed_in": "r²SCAN", "starting_structure": "a calculated one from the Alexandria database"}, "values": {"magnetic_order": "ferromagnetic", "kind_of_order_is_decided_in_this_method": false, "net_moment_μB_per_formula_unit": 1.0, "magnetisation_T": 0.11, "site_moments_μB": {"Co": 0.74, "O": [0.1, 0.01, -0.03]}, "with_spin_orbit": {"sizes_of_spin_moments_μB": {"Co": 0.74}, "net_spin_moment_μB_per_formula_unit": 1.0}, "without_it_on_the_same_k_points": {"sizes_of_spin_moments_μB": {"Co": 0.74}, "net_spin_moment_μB_per_formula_unit": 1.0}, "list_of_orders_from_another_structure_or_filling": [{"order": "spins opposed in 2/3 of the Co–Co pairs at 4.94 Å and all at 5.19 Å", "energy_meV_per_magnetic_atom": -91}, {"order": "spins opposed in 2/3 of the Co–Co pairs at 4.94 Å and half at 5.19 Å", "energy_meV_per_magnetic_atom": -91}, {"order": "spins opposed in 2/3 of the Co–Co pairs at 4.94 Å and none at 5.19 Å", "energy_meV_per_magnetic_atom": -91}, {"order": "spins opposed in none of the Co–Co pairs at 4.94 Å and all at 5.19 Å", "energy_meV_per_magnetic_atom": -0.3}, {"order": "parallel spins", "energy_meV_per_magnetic_atom": 0}]}, "ground_state": {"method": "r²SCAN", "program": "dft", "energy_above_hull_meV_per_atom": 16}, "notes_on_the_results": {"notes": ["By their coarse meshes of k-points, the list's energies can be several meV off.", "The magnetic order is undecided, since the lowest states are too close to rank with confidence. One of them has opposed spins and no net moment, and the values are for another.", "This is the lowest state found from 14 collinear starts. The list's distances and energies, per Co, are from rougher runs with fewer k-points, on the structure to which parallel spins first relaxed. With the two compared states relaxed and with the full k-points, the best other state (spins opposed in 2/3 of the pairs at 4.94 Å and half at 5.19 Å) lies 0.3 meV per Co higher. The gap depends on the order: in r²SCAN and on the same k-points, another state, with opposed spins and no net moment, has a gap that is 0.12 eV wider. The list leaves out the state without moments, which lies at +164. In the list, the states at −0.3 and 0 are metals.", "Parallel spins gain 154 meV per Co on leaving the crystal's symmetry, under which the electrons share a degenerate level's orbitals equally. That comes from filling some of those orbitals rather than others, together with the distortion, and mostly from the filling if the atoms hardly move.", "A distortion to a lower symmetry strains the crystal by up to 0.6% and shifts atoms by up to 0.06 Å, which is averaged out in the structure that is given. Before that averaging, Co has 6 O at 1.81 to 1.91 Å.", "The list is from before parallel spins gained 154 meV per Co, so its differences hold much of that gain, and aren't couplings of the spins.", "Without a U, the gap in r²SCAN of a compound with moments on an open d shell can be several times too narrow."]}}